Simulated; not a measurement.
{"formula": "Bi2In2Te5", "space_group": "P-3m1", "property": "plasma frequency and Fermi velocity", "method": {"name": "r²SCAN+rVV10", "program": "The DFT code and BoltzTraP2 26.3.1", "known_error": "In our tests on 28 metals, its plasma frequencies missed the measured ones by 13% in the median and were mostly too high, most of all in the magnets Fe and FeSn, at 1.7 and 2.6 times the measured."}, "notes": ["BoltzTraP2 interpolated the bands from 1554 irreducible k-points. The sums over the Fermi surface are at 300 K, without spin–orbit coupling. The plasma frequency is Drude's, unscreened. All electrons are taken to have one mean free path λ, which isn't calculated. Correlations that make electrons heavier are left out."], "structure": {"cell": {"a": 4.334, "c": 17.967}, "sites": [["Bi", "2d", "1/3", "2/3", 0.1151], ["In", "2c", 0, 0, 0.3381], ["Te", "1a", 0, 0, 0], ["Te", "2d", "1/3", "2/3", 0.4174], ["Te", "2d", "1/3", "2/3", 0.7823]], "relaxed_in": "r²SCAN+rVV10", "starting_structure": "a calculated one from the Alexandria database"}, "values": {"plasma_frequency_eV": 3.18, "rms_fermi_velocity_1e5_m_per_s": 5.5, "resistivity_times_mean_free_path_1e-16_ohm_m2": 28.0, "lowest_plasma_frequency_eV": 2.76, "highest_plasma_frequency_eV": 3.37, "resistivity_times_mean_free_path_along_best_axis_1e-16_ohm_m2": 25.4, "resistivity_times_mean_free_path_along_worst_axis_1e-16_ohm_m2": 35.2}, "ground_state": {"method": "r²SCAN+rVV10", "program": "dft", "energy_above_hull_meV_per_atom": 74, "magnetic_order": "none"}, "notes_on_the_results": {"notes": ["The plasma frequency is 3.37 eV in the ab plane and 2.76 along c, with a root mean square of 3.18.", "The resistivity times λ is 25.4 × 10⁻¹⁶ Ω m² in the ab plane and 35.2 along c, with a harmonic mean of 28.0."]}, "run_times": {"this_property": ["r²SCAN+rVV10 single point with band energies, 9 runs (9 atoms, 225 k-points): from 10 s (bands at 100 k-points) to 56 s (bands at 1,554 k-points) on 16 vCPUs, summing to 3.0 min.", "BoltzTraP2, band interpolation and Boltzmann transport, 5 runs (9 atoms, 3 bands): from 2 s (38 irreducible k-points) to 13 s (1,554 irreducible k-points) on 4 vCPUs (Intel Xeon), summing to 26 s.", "Together these used 50 vCPU-minutes."]}}